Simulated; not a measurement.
{"formula": "Sr3W2O9", "space_group": "C2/c", "property": "elastic stiffness", "method": {"name": "r²SCAN, from the stresses under strains of about 1% with the atoms relaxed, at 0 K", "program": "dft", "known_error": "In our tests of r²SCAN on semiconductors and insulators without moments, the bulk modulus was typically 6% from the measured one (167 crystals), and the shear modulus 4%, mostly too high (57)."}, "notes": ["The constants are the independent ones, in Voigt's notation, with x along a and y in the plane of a and b.", "The first three moduli are a polycrystal's, as Hill's means of Reuss's and Voigt's bounds, and they give the sound speeds and the Debye temperature. The hydrostatic bulk modulus is a single crystal's, in the limit of zero pressure. The minimum conductivity is Cahill's estimate of what vibrations alone would carry in the same solid fully disordered, at high temperature, and isn't the crystal's.", "An elastically stable crystal can still have unstable vibrations.", "The values leave out spin–orbit coupling.", "The remaining notes are on the crystal's structure and ground state.", "The measured crystal that matches it was made under high pressure, and may be only metastable at normal pressure.", "In a wide-gap oxide of Ti, V, Nb, Ta, Mo or W, the gap in r²SCAN is typically 0 to 15% below the measured edge of absorption, by our tests."], "structure": {"cell": {"a": 9.666, "b": 5.586, "c": 13.779, "beta": 103.15}, "sites": [["Sr", "4e", 0, 0.2403, 0.25], ["Sr", "8f", 0.1035, 0.2518, 0.5629], ["W", "8f", 0.1988, 0.2594, 0.844], ["O", "4e", 0, 0.7462, 0.25], ["O", "8f", 0.1163, 0.2059, 0.0906], ["O", "8f", 0.1203, 0.4832, 0.9125], ["O", "8f", 0.1579, 0.0071, 0.406], ["O", "8f", 0.2443, 0.4284, 0.2616]], "relaxed_in": "r²SCAN", "starting_structure": "a measured one from the Crystallography Open Database"}, "values": {"bulk_modulus_GPa": 106, "shear_modulus_GPa": 62.9, "young_modulus_GPa": 158, "poisson_ratio": 0.25, "elastically_stable": true, "elastic_constants_GPa": {"C11": 229, "C12": 64.3, "C13": 63.9, "C22": 179, "C23": 54.1, "C33": 192, "C44": 56.7, "C55": 54.4, "C66": 70.4, "C15": -13.2, "C25": 5.9, "C35": 2.4, "C46": 10.6}, "density_g_per_cm3": 7.1, "hydrostatic_bulk_modulus_GPa": 106, "bulk_modulus_bounds_GPa": [106, 107], "shear_modulus_bounds_GPa": [61.7, 64.1], "universal_anisotropy_index": 0.21, "bulk_over_shear_modulus": 1.69, "young_moduli_along_x_y_z_GPa": [190, 152, 165], "linear_compressibilities_along_x_y_z_per_TPa": [2.38, 3.71, 3.38], "longitudinal_sound_speed_km_per_s": 5.18, "transverse_sound_speed_km_per_s": 2.98, "mean_sound_speed_km_per_s": 3.31, "debye_temperature_K": 419, "minimum_lattice_thermal_conductivity_W_per_m_K": 1.1}, "ground_state": {"method": "r²SCAN", "program": "dft", "energy_above_hull_meV_per_atom": 17, "magnetic_order": "none"}, "run_times": {"this_property": ["r²SCAN relaxation in a fixed cell for the elastic constants, 9 runs (28 atoms, 54 k-points): from 55 s to 2.7 min (both of those: 9 steps) on 16 vCPUs, summing to 16 min."]}}